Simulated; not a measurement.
{"formula": "YCu4Au3O12", "space_group": "Im-3", "property": "effective masses", "method": {"name": "r²SCAN without spin–orbit coupling or phonons, as the bare bands' conductivity masses, averaged over each edge's carriers at 300 K", "program": "The DFT code and BoltzTraP2 26.3.1", "known_error": "We have no test on magnets, whose masses depend strongly on the functional."}, "notes": ["The distance to the next band is the least at one k-point, among the states within 0.1 eV of the edge.", "Spin–orbit coupling on its heavy atoms can change the masses markedly.", "The moments are held in their order, which a real crystal may have lost at 300 K. Another order, even of nearly the same energy, can halve or double a heavy mass.", "The remaining notes are on the crystal's structure and ground state.", "r²SCAN can choose the wrong magnetic order, or give one to a crystal that really has none."], "caution": "Some of these results are doubtful; see the notes after them.", "structure": {"cell": {"a": 7.446}, "sites": [["Y", "2a", 0, 0, 0], ["Cu", "8c", 0.25, 0.25, 0.25], ["Au", "6b", 0, 0.5, 0.5], ["O", "24g", 0, 0.1732, 0.294]], "relaxed_in": "r²SCAN", "starting_structure": "a calculated one from the Alexandria database"}, "values": {"electron_mass_mₑ": 1.8, "electron_density_of_states_mass_mₑ": 6.5, "effective_density_of_conduction_states_at_300_K_per_cm3": 4.2e+20, "distance_to_the_next_conduction_band_of_its_spin_eV": 0.0, "hole_mass_mₑ": 1.1, "hole_density_of_states_mass_mₑ": 2.2, "effective_density_of_valence_states_at_300_K_per_cm3": 8e+19, "distance_to_the_next_valence_band_of_its_spin_eV": 0.0}, "ground_state": {"method": "r²SCAN", "program": "dft", "energy_above_hull_meV_per_atom": 0, "magnetic_order": "antiferromagnetic"}, "notes_on_the_results": {"notes": ["Two bands of one spin meet at the valence top, to within 5 meV.", "The gap of these bands, 0.57 eV, is well under HSE06's, 1.95, but HSE06 can overstate the gaps of such compounds, so either may be the nearer.", "The real crystal may be a metal, without these band edges.", "The magnetic cell is twice as large as the crystal's primitive cell. That folds the bands, so the next band can be the same one, brought from another wavevector.", "The remaining notes are on the crystal's structure and ground state.", "Without a U, the gap in r²SCAN of a compound with moments on an open d shell can be several times too narrow."]}, "run_times": {"this_property": ["r²SCAN single point with band energies, 10 runs (40 atoms, 5×5×5 k-mesh, spin-polarised): from 15 s (bands at 15 k-points) to 3.8 min (bands at 160 k-points) on 16 vCPUs, summing to 21 min.", "BoltzTraP2, band interpolation and Boltzmann transport (40 atoms, 32 bands, 449 irreducible k-points): 14 s on 4 vCPUs (AMD EPYC).", "Together these used 5.7 vCPU-hours."]}}